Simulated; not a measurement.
{"subject": "A step of wet etching: the Si–O bond of SiF₃–OAl(OH)₂(H₂O), attacked in water by HF with H₃O⁺, with 3 further water molecules", "context": "The cluster is a free molecule that stands for one site of a silicate of Al, with no lattice to hold it. A metal starts with at most four neighbours here, fewer than it has in many solids, and so may react far more easily than its film. Its levels include its uptake of water, which is taken to be fast, so they aren't like for like with a nonmetal's. It can take up only the case's own few waters, which it shares with any second metal, so it may still have too few. The etchant is met in acidified HF. Clusters and etchants are crossed systematically, so this needn't be a workable etch, and one step's rate isn't a film's etch rate.", "cluster_smiles": "[OH][Al]([OH])(<-[OH2])[O:2][Si:1](F)(F)F", "etchant_smiles": "[FH:3].[OH3+]", "numbered_atoms": "1 is the centre, 2 leaves it, and 3 or an atom like it attacks. Protons on N, O, S and halogens are free to move, so the names are of the starting forms.", "total_charge": 1, "method": {"search": "A learned potential (OrbMol-v2), with a correction for the solvent that we fitted to DFT, searched at random for the complexes, intermediates and saddles, with protons passing directly or by way of the other molecules. It kept only paths on which the named etchant breaks the named bond, though a water may bind the centre too, and which leave the cluster's other bonds whole. So an attack by another of the molecules, on another bond or on a capping group may be faster. It also left out structures with a further bridge to a metal, which can be much lower. Most of that search ran on a quicker network that we taught to copy the potential, which then refined the lowest. A second search tried more of the waters on each metal, and other ways of sharing them and their protons, at the minima and saddles of the likelier paths, and a third did so again at those that then seemed to decide the barrier. DFT converged those that seemed clearly lower, and ωB97M-V chose among them. B3LYP-D4 binds each of a metal's ligands about 10 kJ/mol more weakly than ωB97M-V. That, and its liking for H₃O⁺, were then allowed for in choosing those forms, the paths and the side wells. All structures are closed shells, so no path by way of radicals, or of the solid's own electrons and holes, was searched.", "structures_and_vibrations": "B3LYP-D4 in PySCF, in a C-PCM continuum of water with SMD's radii (but at least 2 Å for metals), then converged the lowest candidates, followed each saddle downhill to both its ends by relaxations in short steps, and gave the vibrations, by differences of its forces. Its basis is def2-SVP on H to F, and def2-TZVP on heavier atoms without the main groups' f functions, with diffuse functions on N, chalcogens and halogens. Every structure, vibration and energy here is from DFT or beyond. ", "energies": "Final energies are single points by PySCF, in the def2-TZVPD basis with density fitting, in SMD's continuum of water at 25 °C, with SMD18's radii for Br and I and at least 2 Å for each metal. Elements past Kr have def2's scalar-relativistic core potentials, and there is no other relativity, no spin–orbit coupling and no counterpoise correction. The second continuum is C-PCM, with 1.2 times the van der Waals radii (1.32 Å for H, and at least 2.4 Å for metals) and no surface tensions. The values in a vacuum are on the same structures. There most ions with two or more negative charges don't bind their last electrons, which only the basis holds in. CCSD(T) is a composite estimate of its basis limit in a vacuum, with ωB97M-V's solvation energy added: Hartree–Fock in quadruple zeta, MP2's correlation extrapolated from triple and quadruple zeta (both by PySCF), and Psi4's DLPNO-CCSD(T) less its local MP2 in triple zeta, with its normal cut-offs, but for a tight one on pairs and looser ones on triples. The bases are jun-cc-pV(n+d)Z for H, B to F and Al to Cl, cc-pwCVnZ for the d block, and aug-cc-pwCVnZ less its highest diffuse shell for the heavier p block, with core potentials from Cu on. The d block's outer cores and the heavier p block's d shells are correlated, and other cores are frozen. On 14 small reactions of ours, the local approximation was 0.014 eV (0.6% of their mean size) from canonical CCSD(T) on average, and at most 0.04 eV (3%), and bound every complex a little too weakly.", "charges_and_bond_orders": "Charges, Wiberg's bond orders (both in intrinsic atomic orbitals) and frontier levels are ωB97M-V's in SMD. Atoms are numbered by their lines in that point's own structure, and angles are in degrees.", "free_energies": "A free energy adds to each method's energy the zero-point and thermal terms of a rigid rotor and harmonic oscillator, with Grimme's free-rotor entropy for soft modes, at 1 mol/L. Each state is the lowest arrangement that was found for it, with no symmetry number or entropy of conformers, so values are for one bond. Changes of conformer and of hydrogen bonds, the moves of protons away from an intermediate's centre or within the reactants' and products' complexes, and a metal's uptake of water are all taken to be fast.", "barriers_and_rates": "The barrier is the largest rise in free energy along the path, from the separate reactants, their complex, or any intermediate that is reached before that rise's top. B3LYP-D4, with estimated thermal terms, judges which minima off the path are so reached. But where such a minimum seemed deep enough to raise the barrier, and its way in lay within about 30 kJ/mol of that top, ωB97M-V at 25 °C settles it for all methods. Every method's barrier is along the path that is lowest by ωB97M-V, which needn't be its own lowest. Rates are Eyring's, with no tunnelling or recrossing. The continuum is that of pure water at 25 °C at every temperature, which is a rough stand-in for a hot or concentrated bath, and its own entropy is counted in the energy. Bringing molecules together costs a gas's entropy here, so a barrier from the separate reactants probably grows too fast with temperature, by roughly 15 kJ/mol in 100 K, and these rates give no reliable activation energy."}, "known_errors": "These calculations missed their check against measurements, in every method. On 31 measured rates of molecules in water, ωB97M-V's barriers are 13 kJ/mol (17%) off on average, which is over a hundredfold in rate. It orders 49 of 53 clearly different pairs of molecules' rates rightly, but its differences are about as far off as the measured ones are large. Against 19 etch rates of Si, Ge and their compounds, each taken as one site's barrier, it's 27 kJ/mol (30%) off, and orders only 16 of 21 clear pairs rightly, so it doesn't predict selectivities. Its 22 activation energies are 30 kJ/mol (51%) too low on average. No molecule tested an oxidation, fluoride's attack on Si, or any bond of Si or Ge but Si–O, and nothing tested HfO₂, ZrO₂, a low-k film or any III–V compound but AlN. For Si–O bonds, ωB97M-V's barriers are 13 kJ/mol (19%) too high on average for four methylsiloxanes with H₃O⁺ and OH⁻, but 30 (30%) too low against six etch rates of silica. In our own tests, three new searches in place of the one, with an earlier and less thorough way of following them up, moved 102 barriers by 4 kJ/mol (6%) on average, 13 of them by over 10, and by at most 26. Converging and vibrating the structures again in a triple-zeta basis on every atom moved 21 smaller cases' barriers by 1.2 kJ/mol (1.4%) on average, and by at most 4. The forces leave out the grid's response. Adding it, on a finer grid, moved 34 structures' free energies by 0.3 kJ/mol on average (0.4% of a typical barrier), and by at most 3.", "separate_reactants": {"about": "The zero of every level is the cluster alone at 1 mol/L, and the etchant together with its waters at 1 mol/L, each in the continuum. That leaves out the coming together of HF and H₃O⁺ from a dilute bath, whose free energy is +21 kJ/mol by ωB97M-V at 1 mol/L, from three waters round each. Its metal has taken up no more water there, so the other levels include any that it then binds.", "cluster": {"centre": "Si6", "centre's_charge": 2.13, "centre's_neighbours": [{"atoms": "Si6–O5", "group": "O(Al), which leaves", "length_ang": 1.558, "bond_order": 0.89, "charge": -1.06, "hydrogen_bonds_accepted": 0}, {"atoms": "Si6–F7", "group": "F", "length_ang": 1.594, "bond_order": 0.65, "charge": -0.57, "hydrogen_bonds_accepted": 0, "angle_from_the_leaving_atom": 113}, {"atoms": "Si6–F8", "group": "F", "length_ang": 1.595, "bond_order": 0.64, "charge": -0.57, "hydrogen_bonds_accepted": 0, "angle_from_the_leaving_atom": 114}, {"atoms": "Si6–F9", "group": "F", "length_ang": 1.594, "bond_order": 0.65, "charge": -0.57, "hydrogen_bonds_accepted": 0, "angle_from_the_leaving_atom": 113}], "highest_filled_eV": -11.06, "lowest_empty_eV": 0.412, "imaginary_modes_counted_as_real_per_cm": ["29i"]}, "etchant_with_its_waters": {"molecules": "HF + H₃O⁺ + 3 H₂O", "highest_filled_eV": -12.274, "imaginary_modes_counted_as_real_per_cm": ["30i"]}}, "mechanism": "associative: the centre takes a new group, and the bond breaks afterwards", "lowest_path_found": [{"point": "the reactants' complex", "molecules": "AlSiH₁₀O₆F₃²⁺ + F⁻ + 2 H₂O", "free_energy_at_25_C_kJ_per_mol": {"ωB97M-V": -69.5, "PBE0-D3(BJ)": -56.8, "r²SCAN-D4": -67.9, "LC-ωPBE-D3(BJ)": -64.8, "ωB97M-V in C-PCM": -79.1}, "energy_without_thermal_terms_by_ωB97M-V_kJ_per_mol": -152.4, "centre": "Si6", "centre's_charge": 2.1, "centre's_neighbours": [{"atoms": "Si6–O5", "group": "O(Al), which leaves", "length_ang": 1.559, "bond_order": 0.91, "charge": -1.06, "hydrogen_bonds_accepted": 0}, {"atoms": "Si6–F7", "group": "F", "length_ang": 1.598, "bond_order": 0.64, "charge": -0.58, "hydrogen_bonds_accepted": 0, "angle_from_the_leaving_atom": 115}, {"atoms": "Si6–F8", "group": "F", "length_ang": 1.596, "bond_order": 0.64, "charge": -0.58, "hydrogen_bonds_accepted": 0, "angle_from_the_leaving_atom": 112}, {"atoms": "Si6–F9", "group": "F", "length_ang": 1.598, "bond_order": 0.64, "charge": -0.58, "hydrogen_bonds_accepted": 0, "angle_from_the_leaving_atom": 115}], "imaginary_modes_counted_as_real_per_cm": ["29i"]}, {"point": "saddle 1", "what": "Between the two ends of its descents, Si6–F10 forms.", "unstable_mode_per_cm": "190i", "that_mode_mostly_changes": ["Si6–F10"], "free_energy_at_25_C_kJ_per_mol": {"ωB97M-V": -51.5, "PBE0-D3(BJ)": -31.7, "r²SCAN-D4": -46.9, "LC-ωPBE-D3(BJ)": -42.9, "ωB97M-V in C-PCM": -54.6}, "energy_without_thermal_terms_by_ωB97M-V_kJ_per_mol": -138.3, "centre": "Si6", "centre's_charge": 2.05, "centre's_neighbours": [{"atoms": "Si6–O5", "group": "O(Al), which leaves", "length_ang": 1.57, "bond_order": 0.88, "charge": -1.06, "hydrogen_bonds_accepted": 0}, {"atoms": "Si6–F7", "group": "F", "length_ang": 1.608, "bond_order": 0.62, "charge": -0.58, "hydrogen_bonds_accepted": 0, "angle_from_the_leaving_atom": 120}, {"atoms": "Si6–F8", "group": "F", "length_ang": 1.608, "bond_order": 0.62, "charge": -0.58, "hydrogen_bonds_accepted": 0, "angle_from_the_leaving_atom": 120}, {"atoms": "Si6–F9", "group": "F", "length_ang": 1.641, "bond_order": 0.58, "charge": -0.62, "hydrogen_bonds_accepted": 0, "angle_from_the_leaving_atom": 103}, {"atoms": "Si6–F10", "group": "F", "length_ang": 2.258, "bond_order": 0.2, "charge": -0.64, "hydrogen_bonds_accepted": 2, "angle_from_the_leaving_atom": 86}]}, {"point": "intermediate 1", "what": "an adduct", "molecules": "AlSiH₁₀O₆F₄⁺ + 2 H₂O", "free_energy_at_25_C_kJ_per_mol": {"ωB97M-V": -73.9, "PBE0-D3(BJ)": -52.2, "r²SCAN-D4": -66.7, "LC-ωPBE-D3(BJ)": -65.0, "ωB97M-V in C-PCM": -73.7}, "energy_without_thermal_terms_by_ωB97M-V_kJ_per_mol": -166.7, "centre": "Si6", "centre's_charge": 2.02, "centre's_neighbours": [{"atoms": "Si6–O5", "group": "O(Al), which leaves", "length_ang": 1.601, "bond_order": 0.81, "charge": -1.08, "hydrogen_bonds_accepted": 0}, {"atoms": "Si6–F7", "group": "F", "length_ang": 1.73, "bond_order": 0.48, "charge": -0.62, "hydrogen_bonds_accepted": 1, "angle_from_the_leaving_atom": 94}, {"atoms": "Si6–F8", "group": "F", "length_ang": 1.643, "bond_order": 0.58, "charge": -0.6, "hydrogen_bonds_accepted": 0, "angle_from_the_leaving_atom": 122}, {"atoms": "Si6–F9", "group": "F", "length_ang": 1.636, "bond_order": 0.6, "charge": -0.6, "hydrogen_bonds_accepted": 0, "angle_from_the_leaving_atom": 121}, {"atoms": "Si6–F10", "group": "F", "length_ang": 1.752, "bond_order": 0.46, "charge": -0.62, "hydrogen_bonds_accepted": 1, "angle_from_the_leaving_atom": 94}], "imaginary_modes_counted_as_real_per_cm": ["46i"]}, {"point": "saddle 2", "what": "Between the two ends of its descents, H20 moves from O12 to O13 and H22 moves from O13 to O5.", "unstable_mode_per_cm": "655i", "that_mode_mostly_changes": ["O5–H22", "O13–H22"], "free_energy_at_25_C_kJ_per_mol": {"ωB97M-V": -36.0, "PBE0-D3(BJ)": -20.5, "r²SCAN-D4": -39.3, "LC-ωPBE-D3(BJ)": -31.6, "ωB97M-V in C-PCM": -36.6}, "energy_without_thermal_terms_by_ωB97M-V_kJ_per_mol": -117.3, "centre": "Si6", "centre's_charge": 2.04, "centre's_neighbours": [{"atoms": "Si6–O5", "group": "O(Al), which leaves", "length_ang": 1.645, "bond_order": 0.69, "charge": -0.97, "hydrogen_bonds_accepted": 1}, {"atoms": "Si6–F7", "group": "F", "length_ang": 1.715, "bond_order": 0.49, "charge": -0.62, "hydrogen_bonds_accepted": 1, "angle_from_the_leaving_atom": 92}, {"atoms": "Si6–F8", "group": "F", "length_ang": 1.63, "bond_order": 0.61, "charge": -0.59, "hydrogen_bonds_accepted": 0, "angle_from_the_leaving_atom": 123}, {"atoms": "Si6–F9", "group": "F", "length_ang": 1.723, "bond_order": 0.48, "charge": -0.61, "hydrogen_bonds_accepted": 1, "angle_from_the_leaving_atom": 93}, {"atoms": "Si6–F10", "group": "F", "length_ang": 1.631, "bond_order": 0.61, "charge": -0.6, "hydrogen_bonds_accepted": 0, "angle_from_the_leaving_atom": 119}], "other_changing_bonds": [{"atoms": "O5–H22", "length_ang": 1.261, "bond_order": 0.36}, {"atoms": "O12–H20", "length_ang": 1.509, "bond_order": 0.2}, {"atoms": "O13–H20", "length_ang": 1.045, "bond_order": 0.62}, {"atoms": "O13–H22", "length_ang": 1.168, "bond_order": 0.46}]}, {"point": "intermediate 2", "what": "an adduct", "molecules": "AlSiH₁₀O₆F₄⁺ + 2 H₂O", "free_energy_at_25_C_kJ_per_mol": {"ωB97M-V": -52.9, "PBE0-D3(BJ)": -30.9, "r²SCAN-D4": -44.7, "LC-ωPBE-D3(BJ)": -43.0, "ωB97M-V in C-PCM": -50.1}, "energy_without_thermal_terms_by_ωB97M-V_kJ_per_mol": -141.6, "centre": "Si6", "centre's_charge": 2.07, "centre's_neighbours": [{"atoms": "Si6–O5", "group": "OH(Al), which leaves", "length_ang": 1.707, "bond_order": 0.59, "charge": -0.83, "hydrogen_bonds_accepted": 0}, {"atoms": "Si6–F7", "group": "F", "length_ang": 1.685, "bond_order": 0.51, "charge": -0.6, "hydrogen_bonds_accepted": 1, "angle_from_the_leaving_atom": 89}, {"atoms": "Si6–F8", "group": "F", "length_ang": 1.695, "bond_order": 0.52, "charge": -0.61, "hydrogen_bonds_accepted": 1, "angle_from_the_leaving_atom": 89}, {"atoms": "Si6–F9", "group": "F", "length_ang": 1.619, "bond_order": 0.62, "charge": -0.59, "hydrogen_bonds_accepted": 0, "angle_from_the_leaving_atom": 123}, {"atoms": "Si6–F10", "group": "F", "length_ang": 1.62, "bond_order": 0.62, "charge": -0.59, "hydrogen_bonds_accepted": 0, "angle_from_the_leaving_atom": 119}]}, {"point": "saddle 3", "what": "Between the two ends of its descents, Si6–O14 forms.", "unstable_mode_per_cm": "79i", "that_mode_mostly_changes": ["Si6–O14"], "free_energy_at_25_C_kJ_per_mol": {"ωB97M-V": -40.9, "PBE0-D3(BJ)": -16.6, "r²SCAN-D4": -31.3, "LC-ωPBE-D3(BJ)": -30.4, "ωB97M-V in C-PCM": -42.7}, "energy_without_thermal_terms_by_ωB97M-V_kJ_per_mol": -130.5, "centre": "Si6", "centre's_charge": 2.06, "centre's_neighbours": [{"atoms": "Si6–O5", "group": "OH(Al), which leaves", "length_ang": 1.736, "bond_order": 0.57, "charge": -0.83, "hydrogen_bonds_accepted": 0}, {"atoms": "Si6–F7", "group": "F", "length_ang": 1.678, "bond_order": 0.52, "charge": -0.59, "hydrogen_bonds_accepted": 1, "angle_from_the_leaving_atom": 88}, {"atoms": "Si6–F8", "group": "F", "length_ang": 1.669, "bond_order": 0.55, "charge": -0.62, "hydrogen_bonds_accepted": 0, "angle_from_the_leaving_atom": 87}, {"atoms": "Si6–F9", "group": "F", "length_ang": 1.62, "bond_order": 0.6, "charge": -0.6, "hydrogen_bonds_accepted": 0, "angle_from_the_leaving_atom": 108}, {"atoms": "Si6–F10", "group": "F", "length_ang": 1.634, "bond_order": 0.61, "charge": -0.6, "hydrogen_bonds_accepted": 0, "angle_from_the_leaving_atom": 144}, {"atoms": "Si6–O14", "group": "OH₂", "length_ang": 3.01, "bond_order": 0.05, "charge": -0.73, "hydrogen_bonds_accepted": 1, "angle_from_the_leaving_atom": 71}]}, {"point": "intermediate 3", "what": "an adduct", "molecules": "AlSiH₁₂O₇F₄⁺ + H₂O", "free_energy_at_25_C_kJ_per_mol": {"ωB97M-V": -72.3, "PBE0-D3(BJ)": -48.1, "r²SCAN-D4": -65.2, "LC-ωPBE-D3(BJ)": -66.2, "ωB97M-V in C-PCM": -73.6}, "energy_without_thermal_terms_by_ωB97M-V_kJ_per_mol": -169.5, "centre": "Si6", "centre's_charge": 1.99, "centre's_neighbours": [{"atoms": "Si6–O5", "group": "OH(Al), which leaves", "length_ang": 1.814, "bond_order": 0.47, "charge": -0.85, "hydrogen_bonds_accepted": 0}, {"atoms": "Si6–F7", "group": "F", "length_ang": 1.72, "bond_order": 0.47, "charge": -0.6, "hydrogen_bonds_accepted": 1, "angle_from_the_leaving_atom": 88}, {"atoms": "Si6–F8", "group": "F", "length_ang": 1.683, "bond_order": 0.52, "charge": -0.64, "hydrogen_bonds_accepted": 0, "angle_from_the_leaving_atom": 89}, {"atoms": "Si6–F9", "group": "F", "length_ang": 1.676, "bond_order": 0.54, "charge": -0.64, "hydrogen_bonds_accepted": 0, "angle_from_the_leaving_atom": 174}, {"atoms": "Si6–F10", "group": "F", "length_ang": 1.676, "bond_order": 0.54, "charge": -0.64, "hydrogen_bonds_accepted": 0, "angle_from_the_leaving_atom": 92}, {"atoms": "Si6–O14", "group": "OH₂", "length_ang": 1.867, "bond_order": 0.42, "charge": -0.72, "hydrogen_bonds_accepted": 0, "angle_from_the_leaving_atom": 86}]}, {"point": "saddle 4", "what": "Between the two ends of its descents, H26 moves from O13 to O11 and H28 moves from O14 to O13.", "unstable_mode_per_cm": "418i", "that_mode_mostly_changes": ["O14–H28", "O13–H28"], "free_energy_at_25_C_kJ_per_mol": {"ωB97M-V": -64.6, "PBE0-D3(BJ)": -43.6, "r²SCAN-D4": -64.6, "LC-ωPBE-D3(BJ)": -60.7, "ωB97M-V in C-PCM": -65.8}, "energy_without_thermal_terms_by_ωB97M-V_kJ_per_mol": -152.4, "centre": "Si6", "centre's_charge": 1.98, "centre's_neighbours": [{"atoms": "Si6–O5", "group": "OH(Al), which leaves", "length_ang": 1.814, "bond_order": 0.45, "charge": -0.85, "hydrogen_bonds_accepted": 0}, {"atoms": "Si6–F7", "group": "F", "length_ang": 1.724, "bond_order": 0.48, "charge": -0.61, "hydrogen_bonds_accepted": 1, "angle_from_the_leaving_atom": 89}, {"atoms": "Si6–F8", "group": "F", "length_ang": 1.676, "bond_order": 0.54, "charge": -0.63, "hydrogen_bonds_accepted": 0, "angle_from_the_leaving_atom": 179}, {"atoms": "Si6–F9", "group": "F", "length_ang": 1.687, "bond_order": 0.52, "charge": -0.65, "hydrogen_bonds_accepted": 0, "angle_from_the_leaving_atom": 88}, {"atoms": "Si6–F10", "group": "F", "length_ang": 1.732, "bond_order": 0.46, "charge": -0.6, "hydrogen_bonds_accepted": 1, "angle_from_the_leaving_atom": 90}, {"atoms": "Si6–O14", "group": "OH", "length_ang": 1.786, "bond_order": 0.51, "charge": -0.81, "hydrogen_bonds_accepted": 1, "angle_from_the_leaving_atom": 87}], "other_changing_bonds": [{"atoms": "O11–H26", "length_ang": 1.444, "bond_order": 0.24}, {"atoms": "O13–H26", "length_ang": 1.063, "bond_order": 0.6}, {"atoms": "O13–H28", "length_ang": 1.142, "bond_order": 0.49}, {"atoms": "O14–H28", "length_ang": 1.292, "bond_order": 0.35}]}, {"point": "intermediate 4", "what": "an adduct", "molecules": "AlSiH₁₂O₇F₄⁺ + H₂O", "free_energy_at_25_C_kJ_per_mol": {"ωB97M-V": -82.4, "PBE0-D3(BJ)": -58.1, "r²SCAN-D4": -76.7, "LC-ωPBE-D3(BJ)": -77.1, "ωB97M-V in C-PCM": -78.6}, "energy_without_thermal_terms_by_ωB97M-V_kJ_per_mol": -178.9, "centre": "Si6", "centre's_charge": 1.97, "centre's_neighbours": [{"atoms": "Si6–O5", "group": "OH(Al), which leaves", "length_ang": 1.839, "bond_order": 0.44, "charge": -0.85, "hydrogen_bonds_accepted": 0}, {"atoms": "Si6–F7", "group": "F", "length_ang": 1.744, "bond_order": 0.46, "charge": -0.61, "hydrogen_bonds_accepted": 1, "angle_from_the_leaving_atom": 88}, {"atoms": "Si6–F8", "group": "F", "length_ang": 1.717, "bond_order": 0.48, "charge": -0.62, "hydrogen_bonds_accepted": 1, "angle_from_the_leaving_atom": 88}, {"atoms": "Si6–F9", "group": "F", "length_ang": 1.692, "bond_order": 0.52, "charge": -0.64, "hydrogen_bonds_accepted": 0, "angle_from_the_leaving_atom": 87}, {"atoms": "Si6–F10", "group": "F", "length_ang": 1.681, "bond_order": 0.54, "charge": -0.64, "hydrogen_bonds_accepted": 0, "angle_from_the_leaving_atom": 179}, {"atoms": "Si6–O14", "group": "OH", "length_ang": 1.762, "bond_order": 0.54, "charge": -0.85, "hydrogen_bonds_accepted": 1, "angle_from_the_leaving_atom": 89}]}, {"point": "saddle 5", "what": "Between the two ends of its descents, Si6–O5 breaks.", "unstable_mode_per_cm": "58i", "that_mode_mostly_changes": ["O5–Si6"], "free_energy_at_25_C_kJ_per_mol": {"ωB97M-V": -35.8, "PBE0-D3(BJ)": -10.8, "r²SCAN-D4": -26.5, "LC-ωPBE-D3(BJ)": -25.7, "ωB97M-V in C-PCM": -36.3}, "energy_without_thermal_terms_by_ωB97M-V_kJ_per_mol": -124.2, "centre": "Si6", "centre's_charge": 2.04, "centre's_neighbours": [{"atoms": "Si6–O5", "group": "OH(Al), which leaves", "length_ang": 2.955, "bond_order": 0.06, "charge": -0.97, "hydrogen_bonds_accepted": 0}, {"atoms": "Si6–F7", "group": "F", "length_ang": 1.678, "bond_order": 0.54, "charge": -0.63, "hydrogen_bonds_accepted": 0, "angle_from_the_leaving_atom": 87}, {"atoms": "Si6–F8", "group": "F", "length_ang": 1.705, "bond_order": 0.49, "charge": -0.6, "hydrogen_bonds_accepted": 1, "angle_from_the_leaving_atom": 82}, {"atoms": "Si6–F9", "group": "F", "length_ang": 1.629, "bond_order": 0.59, "charge": -0.61, "hydrogen_bonds_accepted": 0, "angle_from_the_leaving_atom": 175}, {"atoms": "Si6–F10", "group": "F", "length_ang": 1.646, "bond_order": 0.58, "charge": -0.61, "hydrogen_bonds_accepted": 0, "angle_from_the_leaving_atom": 73}, {"atoms": "Si6–O14", "group": "OH", "length_ang": 1.694, "bond_order": 0.65, "charge": -0.86, "hydrogen_bonds_accepted": 1, "angle_from_the_leaving_atom": 75}]}, {"point": "the products' complex", "molecules": "AlH₁₁O₆²⁺ + SiHOF₄⁻ + H₂O", "free_energy_at_25_C_kJ_per_mol": {"ωB97M-V": -54.8, "PBE0-D3(BJ)": -34.1, "r²SCAN-D4": -47.8, "LC-ωPBE-D3(BJ)": -45.1, "ωB97M-V in C-PCM": -51.3}, "energy_without_thermal_terms_by_ωB97M-V_kJ_per_mol": -147.2, "centre": "Si6", "centre's_charge": 2.06, "centre's_neighbours": [{"atoms": "Si6–O5", "group": "OH₂(Al), which leaves", "length_ang": 3.714, "bond_order": 0, "charge": -0.71, "hydrogen_bonds_accepted": 0}, {"atoms": "Si6–F7", "group": "F", "length_ang": 1.646, "bond_order": 0.57, "charge": -0.58, "hydrogen_bonds_accepted": 1}, {"atoms": "Si6–F8", "group": "F", "length_ang": 1.712, "bond_order": 0.48, "charge": -0.6, "hydrogen_bonds_accepted": 1}, {"atoms": "Si6–F9", "group": "F", "length_ang": 1.675, "bond_order": 0.54, "charge": -0.64, "hydrogen_bonds_accepted": 0}, {"atoms": "Si6–F10", "group": "F", "length_ang": 1.626, "bond_order": 0.61, "charge": -0.59, "hydrogen_bonds_accepted": 0}, {"atoms": "Si6–O14", "group": "OH", "length_ang": 1.666, "bond_order": 0.69, "charge": -0.87, "hydrogen_bonds_accepted": 1}]}], "barrier": {"at_25_C_kJ_per_mol": {"ωB97M-V": 46.6, "PBE0-D3(BJ)": 47.3, "r²SCAN-D4": 50.2, "LC-ωPBE-D3(BJ)": 51.4, "ωB97M-V in C-PCM": 42.8}, "range_over_the_methods_kJ_per_mol": 8.6, "that_range_as_percent_of_ωB97M-V's_barrier": 18, "by_ωB97M-V_it_runs": "from intermediate 4 to saddle 5", "its_parts_by_ωB97M-V_kJ_per_mol": {"energy_in_a_vacuum": 24.6, "the_continuum": 30.1, "zero_point_energy": -3.2, "thermal_enthalpy": 2.7, "minus_T_times_entropy": -7.6}, "the_same_rise_by_the_structures'_B3LYP-D4_kJ_per_mol": 47.7}, "rates": [{"celsius": 25, "barrier_by_ωB97M-V_kJ_per_mol": 46.6, "log10_of_the_rate_per_second_with_1_mol_per_L_of_etchant_with_its_parts_together": {"ωB97M-V": 4.6, "PBE0-D3(BJ)": 4.5, "r²SCAN-D4": 4.0, "LC-ωPBE-D3(BJ)": 3.8, "ωB97M-V in C-PCM": 5.3}}, {"celsius": 80, "barrier_by_ωB97M-V_kJ_per_mol": 45.7, "log10_of_the_rate_per_second_with_1_mol_per_L_of_etchant_with_its_parts_together": {"ωB97M-V": 6.1, "PBE0-D3(BJ)": 6.0, "r²SCAN-D4": 5.6, "LC-ωPBE-D3(BJ)": 5.4, "ωB97M-V in C-PCM": 6.4}}], "net_reaction": {"about": "That bond's reaction with the neutral reagent, between separate molecules in the continuum with no explicit water, each at 1 mol/L but for water, which is pure. Against eight measured equilibria, ωB97M-V's net reactions are 28 kJ/mol (109%) too favourable for the four in which HF replaces a borate's OH, and 6 (47%) off on average for the rest. Against the NBS tables (Wagman et al., J. Phys. Chem. Ref. Data 11, Suppl. 2, 1982), ωB97M-V in SMD hydrates a lone HF 14 kJ/mol (43%) too weakly, and a water 4 kJ/mol (16%) too strongly, which by itself makes the side with HF too high.", "smiles": "F + [OH][Al]([OH])(<-[OH2])[O][Si](F)(F)F >> F[Si](F)(F)F + [OH][Al]([OH])([OH])<-[OH2]", "free_energy_at_25_C_kJ_per_mol": {"ωB97M-V": 15.4, "PBE0-D3(BJ)": 17.3, "r²SCAN-D4": 12.5, "LC-ωPBE-D3(BJ)": 19.8, "CCSD(T)": 14.5, "ωB97M-V in C-PCM": 19.0}, "energy_without_thermal_terms_by_ωB97M-V_kJ_per_mol": 29.6}, "other_saddles_or_held_points": {"about": "These are the structures' own B3LYP-D4 energies, with no thermal terms, above the reactants' complex. None is on the paths above.", "list": [{"between": ["intermediate 4", "intermediate 2"], "is_a_saddle": true, "energy_kJ_per_mol": 56.1, "changing_bonds_ang": ["Si–O 3.15"]}, {"between": ["intermediate 4", "an adduct"], "is_a_saddle": true, "energy_kJ_per_mol": 74.4, "changing_bonds_ang": ["Si–F 2.60", "F–H 1.52"]}, {"between": ["the reactants' complex", "an adduct"], "is_a_saddle": true, "energy_kJ_per_mol": 82.3, "changing_bonds_ang": ["Si–O 1.91", "F–H 1.14", "O–H 1.18", "O–H 1.22", "O–H 1.24"]}]}, "starts_in_the_search": 9013, "series": ["SiF₃ bound to a metal through O, in which what changes is the group that leaves", "SiF₃–OAl(OH)₂(H₂O) with each etchant"], "structures_ang": {"the separate cluster": ["O 1.405 0.826 1.718", "Al -0.058 0.468 0.868", "O -1.600 0.454 1.650", "O -0.196 1.809 -0.448", "O 0.146 -1.024 -0.011", "Si 0.246 -2.004 -1.217", "F -0.971 -3.029 -1.301", "F 0.281 -1.276 -2.635", "F 1.555 -2.912 -1.174", "H 1.425 1.574 2.329", "H -1.845 1.190 2.227", "H -0.971 1.849 -1.036", "H 0.582 2.076 -0.970"], "the reactants' complex": ["O 1.935 0.373 -0.206", "Al 0.187 -0.433 -0.048", "O -0.129 0.770 1.408", "O -1.497 -1.236 0.416", "O 0.489 -1.552 -1.429", "Si 1.052 -2.969 -1.757", "F 0.303 -4.169 -1.015", "F 0.944 -3.320 -3.310", "F 2.598 -3.168 -1.403", "F -2.615 0.542 1.755", "O -2.807 1.952 -0.428", "O -0.600 0.851 -1.245", "O 1.598 2.798 0.861", "O 1.013 -1.714 1.216", "H 2.011 1.320 0.090", "H -1.098 0.854 1.679", "H 2.199 3.166 1.528", "H -2.110 -0.620 0.953", "H -2.734 2.900 -0.235", "H -0.720 0.549 -2.158", "H -2.851 1.499 0.458", "H 1.360 3.540 0.282", "H 0.437 -2.137 1.874", "H 0.295 1.658 1.368", "H -1.453 1.330 -0.967", "H -2.013 -1.629 -0.305", "H 2.381 0.294 -1.065", "H 1.824 -1.448 1.681"], "saddle 1": ["O 0.704 -0.075 -2.125", "Al -0.114 -0.119 -0.350", "O 0.840 -1.760 -0.013", "O -1.229 1.402 -0.859", "O 1.147 0.970 0.282", "Si 1.951 1.746 1.385", "F 3.165 1.032 2.161", "F 1.225 2.871 2.276", "F 2.881 2.777 0.510", "F 0.835 0.459 2.868", "O -3.172 0.372 -2.414", "O -0.967 -0.233 1.350", "O 1.748 -1.944 2.413", "O -1.502 -1.246 -1.102", "H 1.305 0.668 -2.305", "H 1.530 -1.998 -0.653", "H 2.715 -1.983 2.466", "H -2.024 1.243 -1.429", "H -3.130 0.478 -3.378", "H -1.424 -1.049 1.606", "H -4.115 0.414 -2.184", "H 1.498 -1.027 2.704", "H -1.262 -2.112 -1.468", "H 1.239 -1.877 0.915", "H -0.303 0.027 2.089", "H -1.496 2.006 -0.148", "H 0.158 -0.200 -2.920", "H -2.205 -0.844 -1.676"], "intermediate 1": ["O 2.241 0.600 1.002", "Al 0.335 0.221 1.036", "O 0.168 1.411 2.575", "O -1.550 -0.112 1.173", "O 0.513 -0.962 -0.256", "Si 1.147 -1.293 -1.688", "F -0.236 -2.189 -2.213", "F 0.934 -0.302 -2.980", "F 2.054 -2.633 -1.931", "F 2.635 -0.426 -1.366", "O -2.450 -1.042 -1.128", "O -0.039 1.777 -0.036", "O -1.531 1.368 -2.122", "O 0.688 -1.122 2.434", "H 2.614 0.325 0.126", "H 0.085 2.368 2.426", "H -2.008 0.545 -1.866", "H -1.976 -0.487 0.344", "H -3.283 -1.518 -1.263", "H 0.707 2.339 -0.300", "H -1.734 -1.598 -1.512", "H -0.913 1.081 -2.815", "H 1.087 -1.946 2.105", "H 0.738 1.288 3.353", "H -0.623 1.650 -0.860", "H -2.140 0.567 1.535", "H 2.590 1.479 1.224", "H -0.054 -1.388 3.004"], "saddle 2": ["O 1.797 0.401 -0.175", "Al 0.046 0.379 -0.946", "O 0.713 1.564 -2.366", "O -1.776 0.637 -1.596", "O -0.560 -0.631 0.509", "Si -1.596 -0.450 1.775", "F -0.476 -1.171 2.855", "F -1.617 0.875 2.723", "F -2.800 0.286 0.786", "F -2.655 -1.641 2.120", "O 2.124 -0.503 2.245", "O 0.455 -1.070 -1.977", "O 0.537 -2.683 -0.076", "O -0.320 2.043 0.044", "H 2.439 1.093 -0.394", "H 0.852 1.165 -3.241", "H 1.428 -2.764 0.302", "H -2.071 0.108 -2.354", "H 1.227 -0.746 2.559", "H 0.630 -2.210 -1.004", "H 2.457 0.141 2.889", "H 0.010 -1.749 0.386", "H -0.927 2.719 -0.299", "H 0.319 2.440 -2.510", "H -0.183 -1.324 -2.659", "H -2.414 0.484 -0.858", "H 1.948 0.101 0.780", "H 0.412 2.507 0.482"], "intermediate 2": ["O 1.835 1.620 -1.310", "Al 1.345 0.108 -0.138", "O 0.580 -1.352 0.824", "O 0.564 1.417 1.038", "O -0.396 0.214 -1.123", "Si -1.678 -0.821 -1.570", "F -0.551 -2.001 -1.989", "F -2.766 0.400 -1.124", "F -2.380 -1.842 -0.528", "F -2.240 -0.784 -3.089", "O 2.895 0.013 0.723", "O 1.878 -1.069 -1.587", "O -2.063 1.411 1.401", "O -1.272 -0.950 2.587", "H 2.399 1.431 -2.079", "H -0.141 -1.215 1.529", "H -2.509 1.219 0.553", "H 1.017 1.527 1.890", "H -0.681 1.145 -1.136", "H 2.634 -1.651 -1.404", "H -0.423 1.477 1.205", "H 1.147 -1.628 -1.934", "H -2.531 2.165 1.794", "H 1.188 -2.033 1.150", "H 3.619 0.549 0.376", "H -1.955 -1.637 2.560", "H 2.198 2.415 -0.885", "H -1.710 -0.129 2.264"], "saddle 3": ["O 1.155 -1.933 -1.338", "Al -0.425 -0.822 -1.053", "O -1.111 -1.195 -2.648", "O -1.359 -2.397 -0.323", "O 0.198 -0.599 0.803", "Si 1.599 -0.414 1.812", "F 2.535 -0.619 0.434", "F 0.556 0.058 3.027", "F 1.954 -1.861 2.448", "F 2.705 0.656 2.361", "O 0.547 0.756 -1.569", "O -1.903 0.290 -0.491", "O -1.646 2.295 1.236", "O 0.996 2.229 0.502", "H 1.953 -1.618 -0.863", "H -1.799 -2.965 -0.978", "H 1.328 0.642 -2.133", "H -0.891 -2.986 0.292", "H -0.589 -0.535 1.371", "H -1.834 1.066 0.137", "H -2.206 3.074 1.085", "H -2.556 0.510 -1.173", "H 0.088 2.424 0.827", "H -1.128 -0.473 -3.288", "H 1.466 3.075 0.464", "H 0.792 1.406 -0.830", "H 1.400 -2.086 -2.265", "H -1.824 2.022 2.151"], "intermediate 3": ["O 0.779 1.401 -1.097", "Al 0.320 0.214 0.363", "O -0.157 -0.785 1.795", "O -0.262 1.836 1.295", "O -1.404 0.055 -0.417", "Si -2.673 -1.228 -0.600", "F -1.415 -2.357 -0.917", "F -3.836 -0.077 -0.208", "F -3.803 -2.467 -0.607", "F -2.838 -0.920 -2.239", "O 2.131 0.479 1.017", "O 0.940 -1.336 -0.644", "O 3.392 1.867 -0.905", "O -2.425 -1.563 1.220", "H 0.391 1.218 -1.968", "H -1.449 -1.301 1.566", "H 2.788 0.936 0.430", "H 0.072 2.705 1.015", "H -1.816 0.923 -0.549", "H 0.164 -1.897 -0.895", "H -0.245 1.821 2.267", "H 1.455 -1.178 -1.453", "H 3.730 2.764 -0.743", "H 0.454 -1.465 2.109", "H 2.575 -0.287 1.415", "H -2.620 -2.475 1.490", "H 1.728 1.667 -1.227", "H 4.025 1.451 -1.513"], "saddle 4": ["O 0.949 -1.318 -2.130", "Al 0.782 -0.865 -0.240", "O -0.604 -2.239 -0.161", "O 2.114 -2.247 0.090", "O -0.637 0.322 -0.564", "Si -2.203 0.869 0.169", "F -2.816 -0.729 -0.036", "F -3.633 1.403 0.861", "F -2.720 1.292 -1.380", "F -1.636 0.361 1.724", "O 1.977 0.486 -0.402", "O 0.653 -0.729 1.687", "O 1.004 2.598 0.533", "O -1.422 2.458 0.404", "H 0.212 -1.738 -2.605", "H -0.533 -2.973 0.470", "H 2.892 0.323 -0.136", "H 2.087 -2.765 0.912", "H -0.548 0.726 -1.441", "H -0.215 -0.313 1.934", "H 2.361 -2.856 -0.626", "H 1.350 -0.195 2.103", "H 1.302 3.358 0.007", "H -1.520 -1.871 -0.104", "H -1.854 3.032 1.053", "H 1.452 1.725 0.125", "H 1.339 -0.654 -2.724", "H -0.135 2.539 0.475"], "intermediate 4": ["O 1.066 -1.076 -1.698", "Al -0.515 -0.346 -0.882", "O -1.337 -0.201 -2.622", "O -1.194 -2.159 -0.785", "O 0.332 -0.541 0.765", "Si 1.918 -0.062 1.564", "F 2.760 -0.877 0.272", "F 1.007 0.708 2.799", "F 1.840 -1.520 2.418", "F 3.379 0.346 2.290", "O 0.143 1.409 -1.118", "O -2.098 0.219 0.007", "O -1.515 1.564 2.140", "O 1.896 1.425 0.619", "H 1.848 -1.066 -1.083", "H -2.078 -0.776 -2.879", "H -0.490 2.138 -1.012", "H -2.149 -2.328 -0.716", "H -0.088 -1.225 1.308", "H -2.804 0.652 -0.499", "H -0.812 -2.856 -1.345", "H -1.942 0.752 0.862", "H -0.625 1.251 2.419", "H -1.488 0.670 -3.029", "H 0.915 1.548 -0.412", "H 2.767 1.673 0.278", "H 1.357 -0.758 -2.568", "H -2.090 1.434 2.909"], "saddle 5": ["O -0.865 0.285 -1.137", "Al -0.188 0.324 0.685", "O -2.006 0.111 1.374", "O -0.557 2.210 0.630", "O 0.097 -1.434 0.681", "Si 1.557 -2.592 -1.613", "F 2.192 -3.712 -0.535", "F 0.752 -1.338 -2.440", "F 2.251 -3.213 -2.950", "F 0.109 -3.370 -1.521", "O 0.448 0.657 2.523", "O 1.572 0.727 0.054", "O -2.449 3.165 -0.902", "O 2.597 -1.402 -1.002", "H -0.351 -0.324 -1.722", "H -2.232 -0.727 1.811", "H -0.014 0.211 3.253", "H -0.551 2.706 1.464", "H 0.647 -1.778 1.395", "H 1.740 1.537 -0.453", "H -1.300 2.578 0.055", "H 2.032 -0.049 -0.403", "H -2.530 2.599 -1.687", "H -2.460 0.826 1.851", "H 1.400 0.554 2.690", "H 3.236 -1.749 -0.360", "H -1.805 0.074 -1.260", "H -3.323 3.126 -0.481"], "the products' complex": ["O 1.633 -1.185 -2.174", "Al 0.352 -0.935 -0.726", "O 0.060 0.869 -1.318", "O 0.887 -2.698 -0.017", "O -0.737 -0.692 0.830", "Si 0.109 2.748 1.943", "F -0.171 1.318 2.709", "F 1.598 2.107 1.392", "F -1.336 3.362 2.528", "F 0.939 3.903 2.731", "O 1.877 -0.275 0.284", "O -1.015 -1.543 -1.718", "O -3.097 -0.605 -0.311", "O -0.374 2.875 0.354", "H 2.587 -1.246 -2.003", "H -1.265 3.236 0.221", "H 1.824 0.621 0.700", "H 0.278 -3.134 0.603", "H -0.502 -0.092 1.563", "H -2.505 -1.024 -0.995", "H 1.187 -3.379 -0.642", "H -1.072 -2.503 -1.817", "H -3.737 -1.289 -0.062", "H 0.598 1.198 -2.056", "H 2.272 -0.874 0.939", "H -0.095 1.637 -0.694", "H 1.419 -1.804 -2.892", "H -1.714 -0.598 0.626"]}, "run_times": ["search by a learned potential (OrbMol-v2) plus a model of solvation (28 atoms): 799 s on 32 vCPUs (AMD EPYC).", "convergence of saddles, with the descents to their ends, by B3LYP-D4 in C-PCM water, in PySCF, 10 runs (28 atoms): 366 to 1,218 s each on 16 vCPUs (AMD EPYC, Intel Xeon).", "relaxation of the lowest candidates by B3LYP-D4 in C-PCM water, in PySCF, 7 runs (28 atoms): 376 to 927 s each on 16 vCPUs (AMD EPYC, Intel Xeon).", "search by a learned potential (OrbMol-v2) plus a model of solvation, 5 runs (13 to 28 atoms): 161 to 2,472 s each on 16 vCPUs (AMD EPYC, Intel Xeon).", "vibrations by B3LYP-D4 in C-PCM water, in PySCF, 11 runs (28 atoms): 662 to 1,585 s each on 32 vCPUs (AMD EPYC, Intel Xeon).", "def2-TZVPD single points in PySCF, in four functionals in SMD water, and in ωB97M-V also in C-PCM and a vacuum, 14 runs (28 atoms): 682 to 1,458 s each on 8 vCPUs (AMD EPYC, Intel Xeon).", "relaxation of the lowest candidates by B3LYP-D4 in C-PCM water, in PySCF, 9 runs (2 to 15 atoms): 12 to 320 s each on 4 vCPUs (AMD EPYC, Intel Xeon).", "vibrations by B3LYP-D4 in C-PCM water, in PySCF (13 atoms): 168 s on 16 vCPUs (Intel Xeon).", "vibrations by B3LYP-D4 in C-PCM water, in PySCF, 4 runs (2 to 15 atoms): 7 to 311 s each on 4 vCPUs (AMD EPYC).", "search by a learned potential (OrbMol-v2) plus a model of solvation, 3 runs (2 to 10 atoms): 11 to 229 s each on 4 vCPUs (AMD EPYC, Intel Xeon).", "def2-TZVPD single points in PySCF, in four functionals in SMD water, and in ωB97M-V also in C-PCM and a vacuum, 5 runs (2 to 15 atoms): 11 to 170 s each on 4 vCPUs (AMD EPYC, Intel Xeon)."]}